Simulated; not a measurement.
{"material": "amorphous Ti₀.₈La₀.₂O₁.₉ on 4H-SiC", "family": "amorphous insulators on GaN and silicon carbide", "design": {"channel": "4H-SiC", "host": "Ti", "guest": "La", "share": 0.2, "nitrogen": 0}, "what": "band alignment of amorphous Ti₀.₈La₀.₂O₁.₉ on 4H-SiC(0001)", "method": "The line-up is the mean of 10 stacks in r²SCAN, and the insulator's edges are the median of 6 vibrating cells in dielectric-dependent PBE0. All were quenched with the learned potential PET-MAD. The channel's edges are HSE06's, with spin–orbit coupling. The code is our DFT code, but for the channel's lattice and spin–orbit shift and the permittivity, which are VASP's. The interfaces are abrupt, with no interlayer. A stack has a gap if r²SCAN gives it over 0.3 eV at its one k-point. The others are averaged in, and the barriers are unsound if they are the majority. VASP is version 6.6.1, in our patched build r9 for the channel, and our patched build r10 for the permittivity. Stacks and cells of the glass are tested by their structures, with limits of our own, and those that fail are left out of the means. A stack fails if no chain of bonds leads through its insulator, if it holds a molecule of N₂, or if it partly crystallised. A cell of the glass fails for either of the last two reasons, and also counts as partly crystallised if neighbouring cations' bond-order vectors q₆ overlap by over 0.5 on average. One with a bond between two anions is also run in r²SCAN on 2×2×2 k-points, and fails unless it has a gap of at least 0.5 eV there. Any that fail several tests are counted under only one. The method's own check against measurements was made without these tests. In 3 of the 6 cells of the glass that count, the conduction edge passes over a different number of empty levels in the snapshot than at rest, so its shift with the vibrations is partly a change of level. PET-MAD gives forces in two ways, as the gradient of its energy and by a quicker direct prediction, which needn't agree with it. The glass alone was quenched with the gradient. The stacks, and the glasses in the method's own check against measurements, were quenched with the direct forces. On average, the middles of the stacks' films are 88% as dense as the glass. The optical permittivity is from r²SCAN in VASP.", "check_against_measurements": {"summary": "Barriers for holes were compared with 18 photoemission values from three groups, mostly of simple oxides on GaN. A change of insulator within one group's values was 0.63 eV off, against 1.03 eV for predicting no change, but among the metal oxides alone it was hardly better than predicting no change. Barriers for electrons failed the same check (1.6 eV off, no better than no change), and oxynitrides, the interface's own dipole and the other properties are unchecked.", "properties": {"barrier for holes": {"bar": "missed, with an error in a change of 0.63 eV, where 0.5 was allowed and predicting no change gives 1.03", "least_change_taken_as_resolved": "0.65 eV"}}, "failed": {"barrier for electrons": "an error in a change of 1.63 eV, against a bar of 0.50 and 1.60 for predicting no change"}}, "known_limit": "Against 12 measured cases on GaN and SiC, ten of this method's conduction edges were within about 0.8 eV, as often high as low. MgO's was about 3 eV too low, and that of an oxide of Al and Ti 1.5 eV too high. So a change in the barrier for electrons between insulators was no better than predicting none.", "caveats": ["By our own rule, a cell is partly crystallised if its cations' strongest Bragg peak is over half a perfect crystal's. Glassy ones have 0.15 to 0.4 of it, and some lie between.", "The hybrid's gaps of these glasses can miss those of real films by about 2 eV either way. Silica's is 9.9 eV against a measured 8.9 (Afanas'ev and Stesmans, 2000), and MgO's barriers on GaN are 2.3 eV for holes and 0.1 for electrons, against a measured 1.2 and 2.8 (Supardan and colleagues, 2019)."], "percent_of_stacks_with_a_gap": 100.0, "channel_gap_ev": 3.137, "values": {"electron_barrier_ev": -0.439, "hole_barrier_ev": 1.998, "insulator_gap_ev": 4.696, "density_g_cm3": 4.025, "optical_permittivity": 4.558}, "standard_errors_of_sampling": {"electron_barrier_ev": 0.089, "hole_barrier_ev": 0.074, "insulator_gap_ev": 0.115, "density_g_cm3": 0.058, "optical_permittivity": 0.076}, "tests_of_the_structures": {"stacks": {"calculated": 10, "passed": 10}, "cells_of_the_glass": {"calculated": 6, "passed": 6}}, "definitions": "The barrier for holes is the channel's valence edge less the insulator's, and that for electrons is the insulator's conduction edge less the channel's. By our own rule, the glass's valence edge passes over one filled level for every 20 anions, which in oxides usually puts it 0.2 to 0.7 eV under the highest, and with nitrogen can put it further. Its conduction edge passes over up to as many empty levels that are spread over fewer than ten atoms.", "run_times": ["r²SCAN and HSE06 on the channel's crystal in our DFT code (8 atoms): 8 s on 16 vCPUs (Intel Xeon).", "melt and quench of the insulator on the channel with PET-MAD, 10 runs (267 atoms): 861 to 1,700 s each on 16 vCPUs (AMD EPYC, Intel Xeon).", "r²SCAN relaxation of the stack in our DFT code, 10 runs (363 atoms): 180 to 824 s each on 16 vCPUs (AMD EPYC, Intel Xeon).", "melt, quench and vibrations of the glass with PET-MAD, on its energy's gradient, 6 runs (116 atoms): 4,289 to 5,906 s each on 4 vCPUs (AMD EPYC).", "r²SCAN relaxation of the glass in our DFT code, 6 runs (116 atoms): 348 to 1,208 s each on 16 vCPUs (AMD EPYC, Intel Xeon).", "levels of the glass in our DFT code, once with HSE06 and twice with dielectric-dependent PBE0, 6 runs (116 atoms): 371 to 544 s each on 16 vCPUs (AMD EPYC)."]}